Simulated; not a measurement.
{"formula": "Gd3BiRh4O14", "space_group": "R-3m", "property": "Mössbauer parameters", "of": {"nucleus": "155Gd"}, "method": {"name": "r²SCAN", "program": "dft", "known_error": "In our tests its isomer shifts missed 17 measured ones by 0.02 mm/s on average, of a range of 0.7."}, "notes": ["The parameters are for atoms at rest. Velocities are for the γ ray of 86.5 keV. The coupling is eQVzz, for the ground level's tabulated quadrupole moment Q of +1270 mb (Stone, IAEA, INDC(NDS)-0833, 2021).", "The isomer shift is against a source in SmPd₃, from the density at the nucleus by a straight line that is fitted to the measured shifts of 17 sites. Thirteen of those sites are in closely related silicides, and none is in an oxide. In our tests on three metals, Vzz was 0.4 to 1.6 times the measured one.", "Spin–orbit coupling is left out, which can move the gradients at and beside Gd and Bi. In our tests it moved some heavy elements' by next to nothing, and Bi's in Bi₂Se₃ by over half.", "The gradients are those of the magnetic state, whose order, uneven filling of the orbitals or slight distortion can give a site a gradient or an asymmetry that the structure's symmetry forbids.", "The remaining notes are on the crystal's structure and ground state.", "Without a U, r²SCAN can turn an insulating oxide or halide with moments into a metal.", "The magnetic orders were compared without spin–orbit coupling, which is strong on Rh, and can change which is lowest.", "r²SCAN can give a metal moments that are too large, or that the real one lacks, and can choose the wrong order."], "caution": "The crystal's structure or ground state is in some doubt; see the notes after the results.", "structure": {"cell": {"a": 7.193, "c": 17.79}, "sites": [["Gd", "9d", 0.5, 0, 0.5], ["Bi", "3a", 0, 0, 0], ["Rh", "3b", 0, 0, 0.5], ["Rh", "9e", 0.5, 0, 0], ["O", "6c", 0, 0, 0.1247], ["O", "18h", 0.1388, 0.8612, 0.6947], ["O", "18h", 0.1396, 0.8604, 0.4446]], "relaxed_in": "r²SCAN", "starting_structure": "a guess, made by putting other elements into another crystal's structure, and relaxing or resizing it with learned potentials"}, "values": {"sites": {"Gd": {"isomer_shift_mm_per_s": 0.51, "quadrupole_coupling_mm_per_s": -10.11, "Vzz_1e21_V_per_m2": -23.0, "asymmetry": 0.12, "Vzz_axis": "towards a neighbouring O"}}}, "ground_state": {"method": "r²SCAN", "program": "dft", "energy_above_hull_meV_per_atom": 0, "magnetic_order": "ferromagnetic", "kind_of_order_is_decided_in_this_method": false}, "notes_on_the_results": {"notes": ["No hyperfine field is given, since in our tests at Eu and Gd its contact part was 3 to 8 times the whole measured field.", "The remaining notes are on the crystal's structure and ground state.", "The magnetic order is undecided, since the lowest states are too close to rank with confidence."]}, "run_times": {"this_property": ["r²SCAN single point with electric field gradients, 4 runs (22 atoms, spin-polarised): from 55 s (7×7×7 k-mesh) to 4.2 min (9×9×9 k-mesh) on 16 vCPUs, summing to 8.2 min."]}}